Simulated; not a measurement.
{"formula": "Li3MgHg2", "space_group": "P-3m1", "property": "optical response and colour of a metal", "method": {"name": "r²SCAN", "program": "dft", "known_error": "In our tests on 21 metals, its reflectance near 633 nm missed the measured one by 4 percentage points in the median, but by 19 to 28 in copper, TiN and AuAl₂, and in an earlier test by 38 in VN."}, "notes": ["The spectrum is that of independent particles, without local fields or spin–orbit coupling. The free electrons' damping isn't calculated, but taken as 0.1 eV. The transitions between bands are smeared by 0.1 eV, and their lifetimes, which would smooth peaks and dips, are left out.", "A reflectance is a flat surface's at normal incidence, and the colour is that of its mirror reflection in daylight. They and ε are means over polarisations. The film is free-standing and has that mean ε, and the sunlight is AM1.5G. The sphere is far smaller than the wavelength, and a value for a range is a mean over photon energy.", "The lowest plasmon is taken as the first energy at which ε₁ rises through zero with an ε₂ under 2, or under 5 if that zero is sharp. The strongest peak of energy loss can lie far higher."], "structure": {"cell": {"a": 4.641, "c": 5.861}, "sites": [["Li", "1a", 0, 0, 0], ["Li", "2d", "1/3", "2/3", 0.1885], ["Mg", "1b", 0, 0, 0.5], ["Hg", "2d", "1/3", "2/3", 0.7069]], "relaxed_in": "r²SCAN", "starting_structure": "a guess, made by putting other elements into another crystal's structure, and relaxing or resizing it with learned potentials"}, "values": {"unscreened_plasma_energy_of_free_electrons_eV": 6.39, "least_unscreened_plasma_energy_over_polarisations_eV": 5.29, "polarisation_of_plasmon_and_onset": "across c", "lowest_plasmon_eV": 7.6, "interband_onset_eV": null, "reflectance_percent": {"450 nm": 78, "550 nm": 78, "633 nm": 78, "650 nm": 78}, "permittivity_at_633_nm": {"ε1": -20, "ε2": 15}, "interband_ε2": {"0.5 eV": 51, "0.75 eV": 39, "1 eV": 39, "1.25 eV": 33, "1.5 eV": 23, "2 eV": 14, "3 eV": 4.2, "5 eV": 4.0}, "plasmonic_quality_−ε1/ε2_at_633_nm": 1.3, "colour_CIELAB": {"L*": 91, "a*": 1, "b*": 0, "C*": 1}, "sunlight_absorbed_by_an_opaque_piece_percent": 21, "daylight_through_a_10_nm_film_percent": 27, "width_of_hyperbolic_range_eV": 0.0, "absorption_of_a_small_sphere_in_water_um2_per_um3": {"400 to 700 nm": 14, "700 to 1350 nm": 3.1}, "mean_interband_ε2_from_800_to_2500_nm": 36}, "ground_state": {"method": "r²SCAN", "program": "dft", "energy_above_hull_meV_per_atom": 0, "magnetic_order": "none"}, "notes_on_the_results": {"notes": ["The free electrons' plasma energy is 6.39 eV (6.9 across c and 5.3 along c). The plasmon is given for light polarised across c, where the crystal conducts best. With the transitions between bands, the lowest plasmon lies at 7.60 eV, where that polarisation's ε₁ rises through zero and ε₂, with the free electrons' part, is 1.4. By axis, the lowest plasmons are: 7.60 eV across c and none under 8 eV along c.", "Up to 8 eV, the mean ε₂ of the transitions between bands has a local peak of 3.9 at 4.9 eV. For light polarised across c, the ε₂ of the transitions between bands is already over 1 at 0.3 eV, the lowest energy that is looked at, so no onset is given. A clear window, in which it stays under 1 just above the plasmon, is looked for only where the plasmon lies under 5 eV.", "At 633 nm, by axis, ε is −21 + 12i across c and −16 + 21i along c. Depending on the polarisation, it reflects 82% across c and 71% along c, a contrast of 10 points by the unrounded values.", "Between 0.5 and 5 eV, a small sphere of it in water absorbs with its most prominent peak at 3.90 eV, where its cross-section for each volume is 271 μm² per μm³ and ε is −3.4 + 1.3i for the polarisation that absorbs most. The sphere's plasmon needs ε₁ near −3.5 and a small ε₂.", "From 7.61 eV to 7.68 eV, ε₁ is negative for one polarisation and positive for another. But to count as hyperbolic it has to be larger in size than ε₂ in both, and no such range is 0.05 eV wide. Within that stretch it comes nearest at 7.64 eV, where ε is 0.00 + 1.4i across c and −0.28 + 1.7i along c."]}, "run_times": {"this_property": ["r²SCAN single point with independent-particle optics (6 atoms, 800 k-points, 64 bands, k·p interpolation between the k-points): 36 s on 4 vCPUs (Intel Xeon)."]}}